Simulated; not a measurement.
{"formula": "Cu2CdSnTe3S", "space_group": "Cm", "property": "point defect", "of": {"defect": "S vacancy"}, "method": {"name": "r²SCAN+rVV10 supercell at one k-point, searched from several starting structures in PBEsol, corrected for its size, and set against HSE06's band edges", "program": "VASP 6.6.1, with our DFT code for the band edges and the permittivity, and pydefect 0.10.1 for the correction", "known_error": "Seven anion vacancies' levels were 0.6 eV from measured ones on average; formation energies were 0.5 eV off for Schottky and Frenkel pairs, nearly all in halides, and a like calculation of neutral oxygen vacancies was 0.8 eV off."}, "notes": ["The remaining notes are on the crystal's structure and ground state.", "The ground state's two gaps alone don't show whether spin–orbit coupling has inverted the bands.", "r²SCAN+rVV10 puts Cu's and Ag's filled d levels too high, so such a compound's gap is typically 0.6 to 1.1 eV too narrow, and can close."], "caution": "Some of these results are doubtful; see the notes after them.", "values": {"host_band_gap_eV": 0.73, "stable_charges": [0], "further_charges_may_be_stable": true, "transition_levels": [], "formation_energy_with_fermi_level_at_valence_band_top_eV": {"0": 1.39}, "formation_energy_with_fermi_level_in_mid_gap_eV": 1.39, "growth_for_these_energies": {"favours_the_defect": "most", "chemical_potentials_from_elements_at_0_K_eV": {"S": -0.79}, "in_equilibrium_with": ["the phases into which the crystal would decompose, in its place", "elemental Cu", "solid SnTe from the Materials Project", "solid Cu₃SnS₄ from Alexandria", "solid Cu₅Sn₂Te₇ from the Materials Project"]}, "opposite_growth": {"chemical_potentials_from_elements_at_0_K_eV": {"S": -0.64}, "in_equilibrium_with": ["the phases into which the crystal would decompose, in its place", "solid SnTe from the Materials Project", "solid Cu₃SnS₄ from Alexandria", "solid Cu₅Sn₂Te₇ from the Materials Project", "solid Sn₄Te₅ (structure by analogy)"], "adds_to_formation_energy_eV": 0.15}}, "structure": {"cell": {"a": 8.544, "b": 8.569, "c": 7.3, "beta": 125.2}, "sites": [["Cu", "4b", 0, 0.2241, 0], ["Cd", "2a", 0.4687, 0, 0.4588], ["Sn", "2a", 0.0053, 0, 0.4693], ["Te", "2a", 0.6062, 0, 0.1873], ["Te", "4b", 0.1336, 0.25, 0.763], ["S", "2a", 0.101, 0, 0.2046]], "relaxed_in": "r²SCAN+rVV10", "starting_structure": "a calculated one from the Open Quantum Materials Database"}, "ground_state": {"method": "r²SCAN+rVV10", "program": "our DFT code", "energy_above_hull_meV_per_atom": 32, "magnetic_order": "none"}, "notes_on_the_results": {"notes": ["Charges from +2 to 0 were calculated, in a supercell of 48 atoms whose images lie 11.3 Å apart. There, at one mean-value k-point, away from Γ, VASP relaxed six defect structures with PBEsol, and then, with r²SCAN+rVV10, the best at each charge that the defect held. A relaxation stops, often at its first step in the second functional, once it is predicted to gain under 4 meV more in the first or 8 meV in the second, and that gain is counted. One that runs out of steps may have up to 50 meV left. The size correction (after Kumagai and Oba) uses a static permittivity of 12.5 to 14.3 by axis, from our DFT code's perturbation theory with r²SCAN. That functional gives this crystal a direct gap of only 0.22 eV, so the permittivity is a rough one, from a coarse k-mesh that avoids the points of high symmetry.", "Aligned by the mean electrostatic potential, HSE06's valence-band top lies 0.44 eV below r²SCAN+rVV10's, and its conduction-band bottom 0.11 eV above r²SCAN+rVV10's, whose gap is 0.18 eV with the supercell's settings. These values leave out spin–orbit coupling, which narrows the ground state's gap by 0.08 eV. Unless it is said below, a deep level stays put while those edges move, so its depth changes by that edge's shift.", "The defect is neutral at every Fermi level, with no level in the gap.", "At a charge of 0, its 2 nearest Cu (at first 2.28 Å away) move about 0.85 Å outwards, its nearest Sn (at first 2.49 Å away) moves about 0.55 Å inwards, and its nearest Cd (at first 2.57 Å away) moves about 0.05 Å inwards.", "These energies put the crystal 32 meV per atom above its competing phases of other formulas, so it is taken as level with them, which narrows the chemical potentials' range or fixes them.", "No run was made at a negative charge, since the search stops where PBEsol shows no level of the defect's own for more electrons, so such a state isn't ruled out."]}, "run_times": {"this_property": ["Our DFT code, r²SCAN single point, 2 runs (8 atoms): 8 s (45 k-points) and 16 s (180 k-points) on 4 vCPUs (AMD EPYC).", "Our DFT code, r²SCAN single point with band energies (8 atoms, 5×5×5 k-mesh, bands at 172 k-points): 20 s on 16 vCPUs (AMD EPYC).", "Our DFT code, r²SCAN single point with band energies, 2 runs (8 atoms, 5×5×5 k-mesh): 13 s (bands at 10 k-points) and 15 s (bands at 15 k-points) on 4 vCPUs (AMD EPYC).", "Our DFT code, HSE06 single point with band energies, 2 runs (8 atoms, 75 k-points): 96 s (bands at 5 k-points) and 2.2 min (bands at 3 k-points) on 16 vCPUs.", "Our DFT code, HSE06 single point (8 atoms, 75 k-points): 1.9 min on 16 vCPUs (Intel Xeon).", "Our DFT code, r²SCAN single point with band energies (8 atoms, 100 k-points, bands at 4 k-points): 23 s on 4 vCPUs (Intel Xeon 6975P-C).", "Our DFT code, r²SCAN DFPT permittivity and Born charges with their ground state (8 atoms, 45 k-points): 7.6 min on 4 vCPUs (AMD EPYC 9R45).", "Our DFT code, r²SCAN DFPT Γ-point phonons with their ground state (8 atoms, 45 k-points): 41 min on 4 vCPUs (Intel Xeon 6975P-C).", "pydefect, finite-size charge corrections, 3 runs: 2 to 3 s each on 4 vCPUs (Intel Xeon), summing to 8 s.", "Its runs, timed or not, include those on the perfect crystal, and any on an element, but not those behind its hull of competing phases."]}}